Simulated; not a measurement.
{"formula": "Ba2Au3Zn5", "space_group": "Ibam", "property": "plasma frequency and Fermi velocity", "method": {"name": "r²SCAN", "program": "The DFT code and BoltzTraP2 26.3.1", "known_error": "In our tests on 28 metals, its plasma frequencies missed the measured ones by 13% in the median and were mostly too high, most of all in the magnets Fe and FeSn, at 1.7 and 2.6 times the measured."}, "notes": ["BoltzTraP2 interpolated the bands from 4508 irreducible k-points. The sums over the Fermi surface are at 300 K, without spin–orbit coupling. The plasma frequency is Drude's, unscreened. All electrons are taken to have one mean free path λ, which isn't calculated. Correlations that make electrons heavier are left out."], "structure": {"cell": {"a": 10.451, "b": 12.804, "c": 6.706}, "sites": [["Ba", "8j", 0.2369, 0.1248, 0], ["Au", "4a", 0, 0, 0.25], ["Au", "8j", 0.1367, 0.3816, 0], ["Zn", "4b", 0.5, 0, 0.25], ["Zn", "8g", 0, 0.2688, 0.25], ["Zn", "8j", 0.1089, 0.8645, 0]], "relaxed_in": "r²SCAN", "starting_structure": "a calculated one from the Alexandria database"}, "values": {"plasma_frequency_eV": 3.76, "rms_fermi_velocity_1e5_m_per_s": 5.02, "resistivity_times_mean_free_path_1e-16_ohm_m2": 20.2, "lowest_plasma_frequency_eV": 3.24, "highest_plasma_frequency_eV": 4.22, "resistivity_times_mean_free_path_along_best_axis_1e-16_ohm_m2": 16.0, "resistivity_times_mean_free_path_along_worst_axis_1e-16_ohm_m2": 28.9}, "ground_state": {"method": "r²SCAN", "program": "dft", "energy_above_hull_meV_per_atom": 31, "magnetic_order": "none"}, "notes_on_the_results": {"notes": ["The plasma frequency is 4.22 eV along c, 3.74 along b and 3.24 along a, with a root mean square of 3.76. On their own k-mesh, these sums have 0.48 states per eV and atom at the Fermi level.", "The resistivity times λ is 16.0 × 10⁻¹⁶ Ω m² along c, 19.4 along b and 28.9 along a, with a harmonic mean of 20.2."]}, "run_times": {"this_property": ["r²SCAN single point with band energies, 16 runs (20 atoms, 96 k-points): from 26 s (bands at 98 k-points) to 4.3 min (bands at 902 k-points) on 16 vCPUs, summing to 37 min.", "BoltzTraP2, band interpolation and Boltzmann transport, 5 runs (20 atoms, 8 bands): from 4 s (38 irreducible k-points) to 21 s (1,619 irreducible k-points) on 4 vCPUs (AMD EPYC), summing to 45 s.", "BoltzTraP2, band interpolation and Boltzmann transport (20 atoms, 8 bands, 4,508 irreducible k-points): 89 s on 32 vCPUs (AMD EPYC).", "Together these used 11 vCPU-hours."]}}